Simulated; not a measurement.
{"formula": "Pt7Al3", "space_group": "C2/m", "property": "electric field gradients and quadrupole couplings", "method": {"name": "r²SCAN", "program": "dft", "known_error": "These runs use's own PAW data, which differ from the ground state's."}, "notes": ["The gradients are for atoms at rest. Vzz is the tensor's principal value of largest size. A coupling is the size of eQVzz/h, for the isotope's tabulated quadrupole moment Q (Stone, IAEA, INDC(NDS)-0833, 2021). A site's number counts its element's sites in the structure's order.", "Spin–orbit coupling is left out, which can move the gradients at and beside Pt. In our tests it moved some heavy elements' by next to nothing, and Bi's in Bi₂Se₃ by over half."], "caution": "Some of these results are doubtful; see the notes after them.", "structure": {"cell": {"a": 13.775, "b": 4.06, "c": 5.42, "beta": 104.15}, "sites": [["Pt", "2a", 0, 0, 0], ["Pt", "4i", 0.2083, 0, 0.6376], ["Pt", "4i", 0.3765, 0, 0.1171], ["Pt", "4i", 0.418, 0, 0.6432], ["Al", "2c", 0, 0, 0.5], ["Al", "4i", 0.1932, 0, 0.1505]], "relaxed_in": "r²SCAN", "starting_structure": "a calculated one from the Alexandria database"}, "values": {"sites": {"Pt1": {"Vzz_1e21_V_per_m2": -11.3, "asymmetry": 0.29, "Vzz_axis": "along b"}, "Pt2": {"Vzz_1e21_V_per_m2": 8.75, "asymmetry": 0.79, "Vzz_axis": "at 61° to its shortest bond (to Al)"}, "Pt3": {"Vzz_1e21_V_per_m2": -11.9, "asymmetry": 0.23, "Vzz_axis": "at 76° to its shortest bond (to Al)"}, "Pt4": {"Vzz_1e21_V_per_m2": -9.88, "asymmetry": 0.65, "Vzz_axis": "at 80° to its shortest bond (to Al)"}, "Al1": {"Vzz_1e21_V_per_m2": 2.76, "asymmetry": 0.33, "isotope": "27Al", "quadrupole_coupling_size_MHz": 9.77, "highest_NQR_line_MHz": 2.87}, "Al2": {"Vzz_1e21_V_per_m2": 1.8, "asymmetry": 0.08, "isotope": "27Al", "quadrupole_coupling_size_MHz": 6.39, "highest_NQR_line_MHz": 1.91}}}, "ground_state": {"method": "r²SCAN", "program": "dft", "energy_above_hull_meV_per_atom": 23, "magnetic_order": "none"}, "notes_on_the_results": {"notes": ["By Löwdin's projections in the DFT code, Pt1's d orbitals hold 9.05 electrons, and dxy + dx²−y² − (dxz + dyz)/2 − dz² is +0.02, with z along the axis of Vzz; Pt3's d orbitals hold 9.04 electrons, and dxy + dx²−y² − (dxz + dyz)/2 − dz² is 0.00, with z along the axis of Vzz; Pt4's d orbitals hold 9.06 electrons, and dxy + dx²−y² − (dxz + dyz)/2 − dz² is −0.01, with z along the axis of Vzz. These counts move charge from anions to cations, so they compare only between sites with like neighbours, and to about 0.03 electron. A positive imbalance makes Vzz more positive, but uneven p orbitals, which aren't counted, often outweigh it.", "The gradient at Pt1, Pt2, Pt3 and Pt4 is what is left of large parts that cancel.", "At Al1 and Al2, a coarser mesh of k-points may change the gradient by up to a quarter, or by 0.04 × 10²¹ V/m² where it is small.", "We haven't compared a gradient at Pt1, Pt2, Pt3 and Pt4 with measurement, so the known error doesn't cover it."]}, "run_times": {"this_property": ["r²SCAN single point with electric field gradients (10 atoms, 2,880 k-points): 75 s on 16 vCPUs (Intel Xeon).", "r²SCAN single point with electric field gradients on a coarser k-mesh as a check (10 atoms, 1,440 k-points): 2.9 min on 4 vCPUs (Intel Xeon).", "r²SCAN single point (10 atoms, 648 k-points): 17 s on 16 vCPUs (AMD EPYC).", "Together these used 36 vCPU-minutes."]}}